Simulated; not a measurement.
{"formula": "ZrAl3", "space_group": "I4/mmm", "property": "orbital make-up of the electronic states", "method": {"name": "r²SCAN, with Löwdin's projections of the states", "program": "our DFT code", "known_error": "In our tests on 61 crystals, our DFT code and VASP agreed within 0.05 eV on a centre and 1 point on a share nine times in ten, but another choice of orbitals often changes a share by 10 to 60% of itself, and typically moves a centre by 0.1 eV, or by 0.3 for an early metal's d and 0.7 for a metal's p."}, "notes": ["Our DFT code projects the states on free atoms' orbitals, made orthogonal by Löwdin's method, and our own script averages over energy, so counts and shares are approximate.", "A shell's centre is the mean energy of the middle 80% of its filled states, over all its element's atoms, and its marks are the means around their 10% and 90% points. Its count includes its share of the bonds, so a formally empty shell has one too.", "Energies are from the Fermi level, and states are counted down to −17 eV. A shell may have gaps between its marks, so its centre is a mean and needn't be a level. Weight in a distant band can pull a mark far out, and the centre too.", "Densities of states are of both spins, and are converged to about 5%, except beside narrow peaks and in dips. Those at the Fermi level are averaged over about 0.1 eV, so beside a steep edge they take in its tail.", "The rest of the states lies in shells that aren't named, such as most elements' outer s, or in no orbital, as between the atoms. Most metals' empty p shells aren't projected on, so their neighbours' counts and shares take in part of that weight."], "caution": "The crystal's structure or ground state is in some doubt; see the notes after the results.", "structure": {"cell": {"a": 4, "c": 17.229}, "sites": [["Zr", "4e", 0, 0, 0.1189], ["Al", "4c", 0, 0.5, 0], ["Al", "4d", 0, 0.5, 0.25], ["Al", "4e", 0, 0, 0.3745]], "relaxed_in": "r²SCAN", "starting_structure": "a measured one from the Crystallography Open Database"}, "values": {"filled_shells": {"Zr 4d": {"electrons_per_atom": 3.5, "centre_eV": -2.36, "lower_mark_eV": -5.5, "upper_mark_eV": -0.6}, "Al 3p": {"electrons_per_atom": 2.1, "centre_eV": -3.64, "lower_mark_eV": -7.6, "upper_mark_eV": -1.2}}, "states_at_the_fermi_level_per_eV_per_atom": 0.24, "mean_states_per_eV_per_atom_in_ranges_from_the_fermi_level": {"−1.5 to 0 eV": 0.38, "−0.3 to 0 eV": 0.24, "0 to 0.3 eV": 0.25, "0 to 1.5 eV": 0.37}, "shares_at_the_fermi_level_percent": {"Zr 4d": 57, "Al 3p": 32, "the rest": 11}, "states_at_the_fermi_level_per_eV_per_atom_of_its_element": {"Zr 4d": 0.55, "Al 3p": 0.1}}, "ground_state": {"method": "r²SCAN", "program": "our DFT code", "energy_above_hull_meV_per_atom": 0, "magnetic_order": "none"}, "notes_on_the_results": {"notes": ["Within 1.5 eV of the Fermi level the density of states, per eV and atom and averaged over about 0.1 eV, is highest (0.77) at the lower end of that range. Within 1.5 eV of the Fermi level it is lowest (0.22) at −0.30 eV.", "The remaining notes are on the crystal's structure and ground state.", "Only estimates put some other structures of this formula higher, so one may still be lower. They rest on stored DFT results in our DFT code's r²SCAN."]}, "run_times": {"this_property": ["Our DFT code, r²SCAN single point with density of states (8 atoms, 9×9×9 k-mesh, 17×17×17 k-mesh for the density of states): 21 s on 16 vCPUs (Intel Xeon)."]}}